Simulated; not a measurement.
{"formula": "KAl2(PO4)2(OH)·4H2O", "space_group": "Pba2", "property": "infrared spectrum", "method": {"name": "r²SCAN+rVV10, from the harmonic vibrations at Γ and the Born charges, with the response to a field in r²SCAN", "program": "dft", "known_error": "In our tests of r²SCAN on 200 measured infrared and Raman lines of 41 crystals, half of the frequencies were within 1.6% and nine in ten within 7%, soft ones worst, but no intensity was compared with a measurement."}, "notes": ["By symmetry, the optical modes are 39A2, seen in Raman spectra alone; and 38A1 + 41B1 + 41B2, seen in both Raman and infrared spectra.", "Only a few kinds of bond are examined in naming a mode's motion, so it may also stretch others.", "The lines are at their harmonic, transverse frequencies. Stability away from Γ wasn't calculated. Intensities are areas, averaged over directions and for a mole of the formula as it's written. A relative one has the largest as 100, and is null where symmetry forbids the line. Brackets give the direction of the field that is absorbed. Only the main shares of the kinetic energy are given.", "Harmonic stretches of bonds to H lie several per cent above the real ones.", "The remaining notes are on the crystal's structure and ground state.", "The gap in r²SCAN+rVV10 is typically 20 to 30% too narrow, by our tests."], "caution": "Some of these results are doubtful; see the notes after them.", "structure": {"cell": {"a": 9.239, "b": 9.784, "c": 5.455}, "sites": [["K", "2a", 0, 0, -0.0121], ["Al", "4c", 0.143, 0.3916, 0.0412], ["H", "2b", 0, 0.5, 0.3631], ["H", "4c", 0.0153, 0.7354, 0.3512], ["H", "4c", 0.1501, 0.2217, 0.3891], ["H", "4c", 0.2091, 0.8759, 0.4342], ["H", "4c", 0.2381, 0.5325, 0.4114], ["P", "4c", 0.1466, 0.6744, 0.7867], ["O", "2b", 0, 0.5, 0.1868], ["O", "4c", 0.0195, 0.3294, 0.8025], ["O", "4c", 0.0753, 0.2425, 0.2644], ["O", "4c", 0.1854, 0.7045, 0.5169], ["O", "4c", 0.2141, 0.5361, 0.8564], ["O", "4c", 0.202, 0.7867, 0.9573], ["O", "4c", 0.2288, 0.9519, 0.3199]], "relaxed_in": "r²SCAN+rVV10", "starting_structure": "a calculated one from the Materials Project"}, "values": {"infrared_active_lines": 120, "strongest_line_cm-1": 3298, "its_intensity_km_per_mol": 2665, "total_intensity_km_per_mol": 25023, "highest_polar_longitudinal_frequency_cm-1": 3802, "lines": [{"frequency_cm-1": 82, "symmetry": "A1 (∥ c)", "relative_intensity": 0, "raman_active": true, "kinetic_energy": "O 71%, P 19%", "motion": "shifts PO₄ groups"}, {"frequency_cm-1": 83, "symmetry": "B1 (∥ a)", "relative_intensity": 0, "raman_active": true, "kinetic_energy": "K 47%, O 38%"}, {"frequency_cm-1": 92, "symmetry": "A2", "relative_intensity": null, "raman_active": true, "kinetic_energy": "K 90%"}, {"frequency_cm-1": 99, "symmetry": "B2 (∥ b)", "relative_intensity": 0, "raman_active": true, "kinetic_energy": "O 55%, K 33%"}, {"frequency_cm-1": 103, "symmetry": "A1 (∥ c)", "relative_intensity": 0, "raman_active": true, "kinetic_energy": "K 84%"}, {"frequency_cm-1": 114, "symmetry": "B2 (∥ b)", "relative_intensity": 1, "raman_active": true, "kinetic_energy": "K 44%, O 41%"}, {"frequency_cm-1": 118, "symmetry": "B1 (∥ a)", "relative_intensity": 0, "raman_active": true, "kinetic_energy": "O 47%, K 32%"}, {"frequency_cm-1": 118, "symmetry": "B2 (∥ b)", "relative_intensity": 0, "raman_active": true, "kinetic_energy": "O 65%"}, {"frequency_cm-1": 126, "symmetry": "A2", "relative_intensity": null, "raman_active": true, "kinetic_energy": "O 75%"}, {"frequency_cm-1": 127, "symmetry": "A1 (∥ c)", "relative_intensity": 0, "raman_active": true, "kinetic_energy": "O 89%", "motion": "turns PO₄ groups"}, {"frequency_cm-1": 136, "symmetry": "B1 (∥ a)", "relative_intensity": 0, "raman_active": true, "kinetic_energy": "O 67%, K 17%"}, {"frequency_cm-1": 143, "symmetry": "B2 (∥ b)", "relative_intensity": 0, "raman_active": true, "kinetic_energy": "O 53%, K 37%"}, {"frequency_cm-1": 147, "symmetry": "A2", "relative_intensity": null, "raman_active": true, "kinetic_energy": "O 74%"}, {"frequency_cm-1": 168, "symmetry": "A2", "relative_intensity": null, "raman_active": true, "kinetic_energy": "O 79%"}, {"frequency_cm-1": 174, "symmetry": "A2", "relative_intensity": null, "raman_active": true, "kinetic_energy": "O 75%", "motion": "shifts PO₄ groups"}, {"frequency_cm-1": 174, "symmetry": "B1 (∥ a)", "relative_intensity": 2, "raman_active": true, "kinetic_energy": "K 70%, O 25%"}, {"frequency_cm-1": 180, "symmetry": "B1 (∥ a)", "relative_intensity": 0, "raman_active": true, "kinetic_energy": "O 77%, H 17%", "motion": "shifts H₂O groups"}, {"frequency_cm-1": 181, "symmetry": "B2 (∥ b)", "relative_intensity": 0, "raman_active": true, "kinetic_energy": "O 52%, K 37%"}, {"frequency_cm-1": 182, "symmetry": "A1 (∥ c)", "relative_intensity": 1, "raman_active": true, "kinetic_energy": "O 83%"}, {"frequency_cm-1": 184, "symmetry": "B2 (∥ b)", "relative_intensity": 4, "raman_active": true, "kinetic_energy": "O 75%, H 16%", "motion": "shifts H₂O groups"}, {"frequency_cm-1": 186, "symmetry": "A1 (∥ c)", "relative_intensity": 0, "raman_active": true, "kinetic_energy": "O 84%", "motion": "shifts H₂O groups"}, {"frequency_cm-1": 196, "symmetry": "B1 (∥ a)", "relative_intensity": 0, "raman_active": true, "kinetic_energy": "O 67%, K 18%"}, {"frequency_cm-1": 212, "symmetry": "A1 (∥ c)", "relative_intensity": 0, "raman_active": true, "kinetic_energy": "O 79%"}, {"frequency_cm-1": 215, "symmetry": "B2 (∥ b)", "relative_intensity": 3, "raman_active": true, "kinetic_energy": "O 68%"}, {"frequency_cm-1": 228, "symmetry": "B1 (∥ a)", "relative_intensity": 0, "raman_active": true, "kinetic_energy": "O 84%"}, {"frequency_cm-1": 229, "symmetry": "A2", "relative_intensity": null, "raman_active": true, "kinetic_energy": "O 78%"}, {"frequency_cm-1": 238, "symmetry": "A2", "relative_intensity": null, "raman_active": true, "kinetic_energy": "O 77%"}, {"frequency_cm-1": 238, "symmetry": "A1 (∥ c)", "relative_intensity": 0, "raman_active": true, "kinetic_energy": "O 70%, H 17%", "motion": "shifts H₂O groups"}, {"frequency_cm-1": 239, "symmetry": "B1 (∥ a)", "relative_intensity": 5, "raman_active": true, "kinetic_energy": "O 78%, H 15%"}, {"frequency_cm-1": 240, "symmetry": "B2 (∥ b)", "relative_intensity": 4, "raman_active": true, "kinetic_energy": "O 68%, P 18%"}, {"frequency_cm-1": 244, "symmetry": "B2 (∥ b)", "relative_intensity": 1, "raman_active": true, "kinetic_energy": "O 80%"}, {"frequency_cm-1": 251, "symmetry": "A2", "relative_intensity": null, "raman_active": true, "kinetic_energy": "O 78%"}, {"frequency_cm-1": 251, "symmetry": "A1 (∥ c)", "relative_intensity": 0, "raman_active": true, "kinetic_energy": "O 81%"}, {"frequency_cm-1": 252, "symmetry": "B1 (∥ a)", "relative_intensity": 2, "raman_active": true, "kinetic_energy": "O 74%"}, {"frequency_cm-1": 270, "symmetry": "A2", "relative_intensity": null, "raman_active": true, "kinetic_energy": "O 90%", "motion": "shifts H₂O groups"}, {"frequency_cm-1": 271, "symmetry": "B1 (∥ a)", "relative_intensity": 1, "raman_active": true, "kinetic_energy": "O 65%, H 23%"}, {"frequency_cm-1": 273, "symmetry": "A1 (∥ c)", "relative_intensity": 0, "raman_active": true, "kinetic_energy": "O 83%", "motion": "shifts H₂O groups"}, {"frequency_cm-1": 284, "symmetry": "B2 (∥ b)", "relative_intensity": 2, "raman_active": true, "kinetic_energy": "O 60%, H 25%"}, {"frequency_cm-1": 288, "symmetry": "A2", "relative_intensity": null, "raman_active": true, "kinetic_energy": "O 71%, Al 17%"}, {"frequency_cm-1": 296, "symmetry": "B2 (∥ b)", "relative_intensity": 0, "raman_active": true, "kinetic_energy": "O 86%"}, {"frequency_cm-1": 300, "symmetry": "B1 (∥ a)", "relative_intensity": 0, "raman_active": true, "kinetic_energy": "O 87%"}, {"frequency_cm-1": 302, "symmetry": "B2 (∥ b)", "relative_intensity": 1, "raman_active": true, "kinetic_energy": "O 82%"}, {"frequency_cm-1": 302, "symmetry": "A2", "relative_intensity": null, "raman_active": true, "kinetic_energy": "O 76%", "motion": "shifts H₂O groups"}, {"frequency_cm-1": 308, "symmetry": "B1 (∥ a)", "relative_intensity": 0, "raman_active": true, "kinetic_energy": "O 88%", "motion": "shifts H₂O groups"}, {"frequency_cm-1": 309, "symmetry": "A1 (∥ c)", "relative_intensity": 0, "raman_active": true, "kinetic_energy": "O 81%", "motion": "shifts H₂O groups"}, {"frequency_cm-1": 317, "symmetry": "B2 (∥ b)", "relative_intensity": 5, "raman_active": true, "kinetic_energy": "O 49%, H 44%"}, {"frequency_cm-1": 322, "symmetry": "B1 (∥ a)", "relative_intensity": 1, "raman_active": true, "kinetic_energy": "O 70%"}, {"frequency_cm-1": 322, "symmetry": "A2", "relative_intensity": null, "raman_active": true, "kinetic_energy": "O 82%"}, {"frequency_cm-1": 331, "symmetry": "A1 (∥ c)", "relative_intensity": 0, "raman_active": true, "kinetic_energy": "O 86%", "motion": "shifts H₂O groups"}, {"frequency_cm-1": 340, "symmetry": "B1 (∥ a)", "relative_intensity": 2, "raman_active": true, "kinetic_energy": "O 47%, H 46%"}, {"frequency_cm-1": 341, "symmetry": "B2 (∥ b)", "relative_intensity": 0, "raman_active": true, "kinetic_energy": "O 80%", "motion": "shifts H₂O groups"}, {"frequency_cm-1": 357, "symmetry": "A1 (∥ c)", "relative_intensity": 5, "raman_active": true, "kinetic_energy": "O 76%, Al 16%"}, {"frequency_cm-1": 364, "symmetry": "B2 (∥ b)", "relative_intensity": 0, "raman_active": true, "kinetic_energy": "O 78%"}, {"frequency_cm-1": 367, "symmetry": "A2", "relative_intensity": null, "raman_active": true, "kinetic_energy": "O 88%", "motion": "shifts H₂O groups"}, {"frequency_cm-1": 368, "symmetry": "B1 (∥ a)", "relative_intensity": 2, "raman_active": true, "kinetic_energy": "O 78%"}, {"frequency_cm-1": 382, "symmetry": "A1 (∥ c)", "relative_intensity": 0, "raman_active": true, "kinetic_energy": "O 78%", "motion": "shifts H₂O groups"}, {"frequency_cm-1": 383, "symmetry": "B2 (∥ b)", "relative_intensity": 4, "raman_active": true, "kinetic_energy": "O 63%, Al 32%"}, {"frequency_cm-1": 384, "symmetry": "A2", "relative_intensity": null, "raman_active": true, "kinetic_energy": "O 58%, Al 34%"}, {"frequency_cm-1": 387, "symmetry": "A1 (∥ c)", "relative_intensity": 0, "raman_active": true, "kinetic_energy": "O 64%, Al 32%"}, {"frequency_cm-1": 391, "symmetry": "B1 (∥ a)", "relative_intensity": 1, "raman_active": true, "kinetic_energy": "O 80%, Al 16%"}, {"frequency_cm-1": 392, "symmetry": "A2", "relative_intensity": null, "raman_active": true, "kinetic_energy": "O 74%, Al 16%", "motion": "stretches Al–O"}, {"frequency_cm-1": 402, "symmetry": "B2 (∥ b)", "relative_intensity": 7, "raman_active": true, "kinetic_energy": "O 65%, Al 30%"}, {"frequency_cm-1": 412, "symmetry": "B1 (∥ a)", "relative_intensity": 5, "raman_active": true, "kinetic_energy": "O 52%, Al 40%"}, {"frequency_cm-1": 413, "symmetry": "B1 (∥ a)", "relative_intensity": 0, "raman_active": true, "kinetic_energy": "O 60%, Al 34%", "motion": "stretches Al–O"}, {"frequency_cm-1": 429, "symmetry": "B2 (∥ b)", "relative_intensity": 12, "raman_active": true, "kinetic_energy": "O 51%, Al 43%", "motion": "stretches Al–O"}, {"frequency_cm-1": 436, "symmetry": "A1 (∥ c)", "relative_intensity": 0, "raman_active": true, "kinetic_energy": "O 63%, Al 30%", "motion": "stretches Al–O"}, {"frequency_cm-1": 448, "symmetry": "A2", "relative_intensity": null, "raman_active": true, "kinetic_energy": "O 71%, Al 18%"}, {"frequency_cm-1": 451, "symmetry": "A2", "relative_intensity": null, "raman_active": true, "kinetic_energy": "O 80%, Al 18%", "motion": "bends PO₄ groups"}, {"frequency_cm-1": 453, "symmetry": "B2 (∥ b)", "relative_intensity": 0, "raman_active": true, "kinetic_energy": "O 84%", "motion": "bends PO₄ groups"}, {"frequency_cm-1": 454, "symmetry": "B1 (∥ a)", "relative_intensity": 9, "raman_active": true, "kinetic_energy": "O 77%, Al 19%", "motion": "bends PO₄ groups"}, {"frequency_cm-1": 462, "symmetry": "A1 (∥ c)", "relative_intensity": 0, "raman_active": true, "kinetic_energy": "O 68%, Al 24%", "motion": "bends PO₄ groups"}, {"frequency_cm-1": 490, "symmetry": "A1 (∥ c)", "relative_intensity": 0, "raman_active": true, "kinetic_energy": "O 76%", "motion": "bends PO₄ groups"}, {"frequency_cm-1": 498, "symmetry": "A2", "relative_intensity": null, "raman_active": true, "kinetic_energy": "O 53%, Al 37%", "motion": "stretches Al–O"}, {"frequency_cm-1": 507, "symmetry": "B1 (∥ a)", "relative_intensity": 5, "raman_active": true, "kinetic_energy": "O 46%, Al 27%, H 19%"}, {"frequency_cm-1": 508, "symmetry": "B2 (∥ b)", "relative_intensity": 11, "raman_active": true, "kinetic_energy": "O 44%, Al 34%, H 15%", "motion": "stretches Al–O"}, {"frequency_cm-1": 522, "symmetry": "A2", "relative_intensity": null, "raman_active": true, "kinetic_energy": "O 50%, Al 34%"}, {"frequency_cm-1": 533, "symmetry": "A1 (∥ c)", "relative_intensity": 34, "raman_active": true, "kinetic_energy": "O 45%, Al 41%", "motion": "stretches Al–O"}, {"frequency_cm-1": 554, "symmetry": "B2 (∥ b)", "relative_intensity": 5, "raman_active": true, "kinetic_energy": "O 75%, P 20%", "motion": "bends PO₄ groups"}, {"frequency_cm-1": 554, "symmetry": "B1 (∥ a)", "relative_intensity": 4, "raman_active": true, "kinetic_energy": "O 73%, P 24%", "motion": "bends PO₄ groups"}, {"frequency_cm-1": 558, "symmetry": "A2", "relative_intensity": null, "raman_active": true, "kinetic_energy": "H 76%, O 19%", "motion": "turns H₂O groups"}, {"frequency_cm-1": 576, "symmetry": "A2", "relative_intensity": null, "raman_active": true, "kinetic_energy": "O 81%", "motion": "bends PO₄ groups"}, {"frequency_cm-1": 581, "symmetry": "A1 (∥ c)", "relative_intensity": 6, "raman_active": true, "kinetic_energy": "O 72%, H 17%", "motion": "bends PO₄ groups"}, {"frequency_cm-1": 593, "symmetry": "B1 (∥ a)", "relative_intensity": 11, "raman_active": true, "kinetic_energy": "O 43%, H 34%"}, {"frequency_cm-1": 597, "symmetry": "B2 (∥ b)", "relative_intensity": 5, "raman_active": true, "kinetic_energy": "O 57%, H 25%"}, {"frequency_cm-1": 597, "symmetry": "A1 (∥ c)", "relative_intensity": 2, "raman_active": true, "kinetic_energy": "H 44%, O 29%, Al 24%"}, {"frequency_cm-1": 622, "symmetry": "B1 (∥ a)", "relative_intensity": 2, "raman_active": true, "kinetic_energy": "O 47%, H 43%", "motion": "stretches Al–O"}, {"frequency_cm-1": 633, "symmetry": "B2 (∥ b)", "relative_intensity": 15, "raman_active": true, "kinetic_energy": "O 44%, H 38%, Al 16%", "motion": "stretches Al–O"}, {"frequency_cm-1": 634, "symmetry": "A2", "relative_intensity": null, "raman_active": true, "kinetic_energy": "O 46%, P 22%, Al 19%", "motion": "bends PO₄ groups"}, {"frequency_cm-1": 648, "symmetry": "B1 (∥ a)", "relative_intensity": 3, "raman_active": true, "kinetic_energy": "O 60%, P 25%", "motion": "bends PO₄ groups"}, {"frequency_cm-1": 652, "symmetry": "A1 (∥ c)", "relative_intensity": 0, "raman_active": true, "kinetic_energy": "O 57%, P 22%, Al 16%", "motion": "bends PO₄ groups"}, {"frequency_cm-1": 653, "symmetry": "B2 (∥ b)", "relative_intensity": 4, "raman_active": true, "kinetic_energy": "H 53%, O 34%"}, {"frequency_cm-1": 657, "symmetry": "A1 (∥ c)", "relative_intensity": 3, "raman_active": true, "kinetic_energy": "O 36%, H 28%, P 20%"}, {"frequency_cm-1": 661, "symmetry": "B2 (∥ b)", "relative_intensity": 0, "raman_active": true, "kinetic_energy": "O 63%, P 22%", "motion": "bends PO₄ groups"}, {"frequency_cm-1": 667, "symmetry": "B1 (∥ a)", "relative_intensity": 11, "raman_active": true, "kinetic_energy": "O 37%, H 32%, Al 23%", "motion": "stretches Al–O"}, {"frequency_cm-1": 676, "symmetry": "A2", "relative_intensity": null, "raman_active": true, "kinetic_energy": "O 61%, P 18%, Al 16%", "motion": "bends PO₄ groups"}, {"frequency_cm-1": 679, "symmetry": "A1 (∥ c)", "relative_intensity": 0, "raman_active": true, "kinetic_energy": "H 69%, O 22%", "motion": "turns H₂O groups"}, {"frequency_cm-1": 680, "symmetry": "B2 (∥ b)", "relative_intensity": 0, "raman_active": true, "kinetic_energy": "H 54%, O 25%"}, {"frequency_cm-1": 689, "symmetry": "B1 (∥ a)", "relative_intensity": 7, "raman_active": true, "kinetic_energy": "H 60%, O 29%", "motion": "turns H₂O groups"}, {"frequency_cm-1": 765, "symmetry": "A2", "relative_intensity": null, "raman_active": true, "kinetic_energy": "H 73%", "motion": "turns H₂O groups"}, {"frequency_cm-1": 778, "symmetry": "A1 (∥ c)", "relative_intensity": 0, "raman_active": true, "kinetic_energy": "H 92%", "motion": "turns H₂O groups"}, {"frequency_cm-1": 815, "symmetry": "B2 (∥ b)", "relative_intensity": 0, "raman_active": true, "kinetic_energy": "H 88%", "motion": "turns H₂O groups"}, {"frequency_cm-1": 835, "symmetry": "B1 (∥ a)", "relative_intensity": 15, "raman_active": true, "kinetic_energy": "H 91%", "motion": "turns H₂O groups"}, {"frequency_cm-1": 865, "symmetry": "B1 (∥ a)", "relative_intensity": 8, "raman_active": true, "kinetic_energy": "H 89%", "motion": "turns H₂O groups"}, {"frequency_cm-1": 892, "symmetry": "A2", "relative_intensity": null, "raman_active": true, "kinetic_energy": "H 91%", "motion": "turns H₂O groups"}, {"frequency_cm-1": 905, "symmetry": "A2", "relative_intensity": null, "raman_active": true, "kinetic_energy": "H 84%", "motion": "turns H₂O groups"}, {"frequency_cm-1": 914, "symmetry": "B2 (∥ b)", "relative_intensity": 21, "raman_active": true, "kinetic_energy": "H 94%", "motion": "turns H₂O groups"}, {"frequency_cm-1": 956, "symmetry": "A2", "relative_intensity": null, "raman_active": true, "kinetic_energy": "H 84%", "motion": "turns H₂O groups"}, {"frequency_cm-1": 962, "symmetry": "B2 (∥ b)", "relative_intensity": 5, "raman_active": true, "kinetic_energy": "H 76%, O 17%", "motion": "turns H₂O groups"}, {"frequency_cm-1": 966, "symmetry": "A1 (∥ c)", "relative_intensity": 4, "raman_active": true, "kinetic_energy": "H 84%", "motion": "turns H₂O groups"}, {"frequency_cm-1": 978, "symmetry": "B1 (∥ a)", "relative_intensity": 10, "raman_active": true, "kinetic_energy": "H 80%", "motion": "turns H₂O groups"}, {"frequency_cm-1": 982, "symmetry": "A1 (∥ c)", "relative_intensity": 2, "raman_active": true, "kinetic_energy": "H 80%", "motion": "turns H₂O groups"}, {"frequency_cm-1": 1000, "symmetry": "B1 (∥ a)", "relative_intensity": 0, "raman_active": true, "kinetic_energy": "O 76%", "motion": "stretches P–O"}, {"frequency_cm-1": 1002, "symmetry": "A1 (∥ c)", "relative_intensity": 9, "raman_active": true, "kinetic_energy": "O 79%", "motion": "stretches P–O"}, {"frequency_cm-1": 1003, "symmetry": "B2 (∥ b)", "relative_intensity": 0, "raman_active": true, "kinetic_energy": "O 69%, H 16%", "motion": "stretches P–O"}, {"frequency_cm-1": 1008, "symmetry": "A2", "relative_intensity": null, "raman_active": true, "kinetic_energy": "O 79%", "motion": "stretches P–O"}, {"frequency_cm-1": 1034, "symmetry": "B2 (∥ b)", "relative_intensity": 29, "raman_active": true, "kinetic_energy": "O 63%, P 28%", "motion": "stretches P–O antisymmetrically"}, {"frequency_cm-1": 1039, "symmetry": "B1 (∥ a)", "relative_intensity": 15, "raman_active": true, "kinetic_energy": "O 60%, P 25%", "motion": "stretches P–O antisymmetrically"}, {"frequency_cm-1": 1045, "symmetry": "A2", "relative_intensity": null, "raman_active": true, "kinetic_energy": "O 69%, P 27%", "motion": "stretches P–O antisymmetrically"}, {"frequency_cm-1": 1052, "symmetry": "A1 (∥ c)", "relative_intensity": 4, "raman_active": true, "kinetic_energy": "O 59%, P 36%", "motion": "stretches P–O antisymmetrically"}, {"frequency_cm-1": 1060, "symmetry": "A1 (∥ c)", "relative_intensity": 26, "raman_active": true, "kinetic_energy": "O 57%, P 27%, H 15%", "motion": "stretches P–O antisymmetrically"}, {"frequency_cm-1": 1066, "symmetry": "B1 (∥ a)", "relative_intensity": 28, "raman_active": true, "kinetic_energy": "O 47%, H 27%, P 25%", "motion": "stretches P–O antisymmetrically"}, {"frequency_cm-1": 1074, "symmetry": "B2 (∥ b)", "relative_intensity": 18, "raman_active": true, "kinetic_energy": "H 40%, O 40%, P 19%", "motion": "stretches P–O antisymmetrically"}, {"frequency_cm-1": 1075, "symmetry": "A2", "relative_intensity": null, "raman_active": true, "kinetic_energy": "O 57%, P 38%", "motion": "stretches P–O antisymmetrically"}, {"frequency_cm-1": 1085, "symmetry": "B2 (∥ b)", "relative_intensity": 16, "raman_active": true, "kinetic_energy": "H 61%, O 28%"}, {"frequency_cm-1": 1090, "symmetry": "B1 (∥ a)", "relative_intensity": 14, "raman_active": true, "kinetic_energy": "H 60%, O 28%"}, {"frequency_cm-1": 1095, "symmetry": "A1 (∥ c)", "relative_intensity": 1, "raman_active": true, "kinetic_energy": "H 85%", "motion": "turns H₂O groups"}, {"frequency_cm-1": 1101, "symmetry": "A1 (∥ c)", "relative_intensity": 20, "raman_active": true, "kinetic_energy": "O 62%, P 28%", "motion": "stretches P–O antisymmetrically"}, {"frequency_cm-1": 1103, "symmetry": "B2 (∥ b)", "relative_intensity": 2, "raman_active": true, "kinetic_energy": "H 74%, O 18%"}, {"frequency_cm-1": 1110, "symmetry": "B1 (∥ a)", "relative_intensity": 0, "raman_active": true, "kinetic_energy": "H 83%", "motion": "turns H₂O groups"}, {"frequency_cm-1": 1125, "symmetry": "A2", "relative_intensity": null, "raman_active": true, "kinetic_energy": "H 94%", "motion": "turns H₂O groups"}, {"frequency_cm-1": 1153, "symmetry": "B2 (∥ b)", "relative_intensity": 2, "raman_active": true, "kinetic_energy": "O 58%, P 32%", "motion": "stretches P–O antisymmetrically"}, {"frequency_cm-1": 1157, "symmetry": "B1 (∥ a)", "relative_intensity": 1, "raman_active": true, "kinetic_energy": "O 57%, P 31%", "motion": "stretches P–O antisymmetrically"}, {"frequency_cm-1": 1180, "symmetry": "A2", "relative_intensity": null, "raman_active": true, "kinetic_energy": "O 61%, P 34%", "motion": "stretches P–O antisymmetrically"}, {"frequency_cm-1": 1565, "symmetry": "A1 (∥ c)", "relative_intensity": 1, "raman_active": true, "kinetic_energy": "H 93%", "motion": "bends H₂O groups"}, {"frequency_cm-1": 1571, "symmetry": "B2 (∥ b)", "relative_intensity": 0, "raman_active": true, "kinetic_energy": "H 93%", "motion": "bends H₂O groups"}, {"frequency_cm-1": 1581, "symmetry": "B1 (∥ a)", "relative_intensity": 0, "raman_active": true, "kinetic_energy": "H 93%", "motion": "bends H₂O groups"}, {"frequency_cm-1": 1585, "symmetry": "A2", "relative_intensity": null, "raman_active": true, "kinetic_energy": "H 93%", "motion": "bends H₂O groups"}, {"frequency_cm-1": 1625, "symmetry": "A2", "relative_intensity": null, "raman_active": true, "kinetic_energy": "H 93%", "motion": "bends H₂O groups"}, {"frequency_cm-1": 1627, "symmetry": "B1 (∥ a)", "relative_intensity": 3, "raman_active": true, "kinetic_energy": "H 94%", "motion": "bends H₂O groups"}, {"frequency_cm-1": 1633, "symmetry": "B2 (∥ b)", "relative_intensity": 0, "raman_active": true, "kinetic_energy": "H 93%", "motion": "bends H₂O groups"}, {"frequency_cm-1": 1646, "symmetry": "A1 (∥ c)", "relative_intensity": 14, "raman_active": true, "kinetic_energy": "H 93%", "motion": "bends H₂O groups"}, {"frequency_cm-1": 3192, "symmetry": "A1 (∥ c)", "relative_intensity": 15, "raman_active": true, "kinetic_energy": "H 93%", "motion": "stretches O–H"}, {"frequency_cm-1": 3192, "symmetry": "B1 (∥ a)", "relative_intensity": 82, "raman_active": true, "kinetic_energy": "H 93%", "motion": "stretches O–H"}, {"frequency_cm-1": 3207, "symmetry": "B2 (∥ b)", "relative_intensity": 0, "raman_active": true, "kinetic_energy": "H 94%", "motion": "stretches O–H"}, {"frequency_cm-1": 3212, "symmetry": "A2", "relative_intensity": null, "raman_active": true, "kinetic_energy": "H 94%", "motion": "stretches O–H"}, {"frequency_cm-1": 3289, "symmetry": "A1 (∥ c)", "relative_intensity": 10, "raman_active": true, "kinetic_energy": "H 93%", "motion": "stretches O–H"}, {"frequency_cm-1": 3296, "symmetry": "B1 (∥ a)", "relative_intensity": 42, "raman_active": true, "kinetic_energy": "H 95%", "motion": "stretches O–H"}, {"frequency_cm-1": 3298, "symmetry": "B2 (∥ b)", "relative_intensity": 100, "raman_active": true, "kinetic_energy": "H 93%", "motion": "stretches O–H"}, {"frequency_cm-1": 3312, "symmetry": "A2", "relative_intensity": null, "raman_active": true, "kinetic_energy": "H 95%", "motion": "stretches O–H"}, {"frequency_cm-1": 3350, "symmetry": "A1 (∥ c)", "relative_intensity": 16, "raman_active": true, "kinetic_energy": "H 94%", "motion": "stretches O–H"}, {"frequency_cm-1": 3354, "symmetry": "B1 (∥ a)", "relative_intensity": 35, "raman_active": true, "kinetic_energy": "H 95%", "motion": "stretches O–H"}, {"frequency_cm-1": 3358, "symmetry": "A2", "relative_intensity": null, "raman_active": true, "kinetic_energy": "H 94%", "motion": "stretches O–H"}, {"frequency_cm-1": 3371, "symmetry": "B2 (∥ b)", "relative_intensity": 55, "raman_active": true, "kinetic_energy": "H 93%", "motion": "stretches O–H"}, {"frequency_cm-1": 3422, "symmetry": "A1 (∥ c)", "relative_intensity": 75, "raman_active": true, "kinetic_energy": "H 95%", "motion": "stretches O–H"}, {"frequency_cm-1": 3427, "symmetry": "B2 (∥ b)", "relative_intensity": 6, "raman_active": true, "kinetic_energy": "H 94%", "motion": "stretches O–H"}, {"frequency_cm-1": 3458, "symmetry": "B1 (∥ a)", "relative_intensity": 5, "raman_active": true, "kinetic_energy": "H 93%", "motion": "stretches O–H"}, {"frequency_cm-1": 3469, "symmetry": "A2", "relative_intensity": null, "raman_active": true, "kinetic_energy": "H 92%", "motion": "stretches O–H antisymmetrically"}, {"frequency_cm-1": 3800, "symmetry": "A1 (∥ c)", "relative_intensity": 6, "raman_active": true, "kinetic_energy": "H 94%", "motion": "stretches O–H"}, {"frequency_cm-1": 3800, "symmetry": "A2", "relative_intensity": null, "raman_active": true, "kinetic_energy": "H 94%", "motion": "stretches O–H"}]}, "ground_state": {"method": "r²SCAN+rVV10", "program": "dft", "energy_above_hull_meV_per_atom": 0, "magnetic_order": "none"}, "notes_on_the_results": {"notes": ["The second strongest line, at 3192 cm⁻¹, is 82% as strong as the strongest, so a small error could make them change places.", "The Born charges, as means over directions and each element's atoms, are 1.22 for K, 3.05 for Al, 0.62 for H, 3.38 for P and −1.51 for O. A line's dipole needn't follow from the mean Born charges, since their principal values run from 0.29 to 1.41 for H and from −2.81 to −0.86 for O."]}, "run_times": {"this_property": ["r²SCAN+rVV10 finite-difference Γ-point phonons with their ground state (54 atoms, 24 k-points): 17 min on 16 vCPUs (Intel Xeon).", "r²SCAN DFPT permittivity and Born charges with their ground state (54 atoms, 24 k-points, further k-points of its own for the field's response): 24 s on 16 vCPUs (AMD EPYC).", "Together these used 4.7 vCPU-hours."]}}